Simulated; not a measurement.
{"formula": "Hf2Ni2Cu2InAl", "space_group": "P-4m2", "property": "Bader charges", "method": {"name": "r²SCAN, with Bader's analysis of the density", "program": "our DFT code", "known_error": "In our tests on over 100 crystals, our DFT code's and VASP's mean charges of an element differed by 0.01 e in the median, and by about 0.3 e at most, in perchlorates, where our DFT code's match a calculation with all the electrons."}, "notes": ["A Bader charge is not an oxidation state: in a salt it's usually smaller, and in an alloy it also counts how the atoms share the space.", "Our own script averages the atoms' charges, and gives any maximum of the density on a bond between two like atoms of a non-metal or metalloid to those atoms.", "Electrons between the atoms, as in an electride, count as an atom's unless the density has a maximum there.", "The values leave out spin–orbit coupling."], "structure": {"cell": {"a": 4.374, "c": 6.204}, "sites": [["Hf", "1a", 0, 0, 0], ["Hf", "1c", 0.5, 0.5, 0.5], ["Ni", "2g", 0, 0.5, 0.2667], ["Cu", "2g", 0, 0.5, 0.734], ["In", "1b", 0.5, 0.5, 0], ["Al", "1d", 0, 0, 0.5]], "relaxed_in": "r²SCAN", "starting_structure": "a calculated one from the Open Quantum Materials Database"}, "values": {"mean_charges_e": {"Hf": 1.51, "Ni": -1.23, "Cu": -0.86, "In": -0.07, "Al": 1.24}, "mean_basin_volumes_Å3": {"Hf": 13.6, "Ni": 16.7, "Cu": 15.5, "In": 17.9, "Al": 9.2}}, "ground_state": {"method": "r²SCAN", "program": "our DFT code", "energy_above_hull_meV_per_atom": 17, "magnetic_order": "none"}, "run_times": {"this_property": ["Our DFT code, r²SCAN single point with Bader charges (8 atoms, 720 k-points): 39 s on 4 vCPUs (AMD EPYC)."]}}